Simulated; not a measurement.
{"formula": "Cs2ThSe3", "space_group": "C2/m", "property": "Bader charges", "method": {"name": "r²SCAN+rVV10, with Bader's analysis of the density", "program": "our DFT code", "known_error": "In our tests on over 100 crystals, our DFT code's and VASP's mean charges of an element differed by 0.01 e in the median, and by about 0.3 e at most, in perchlorates, where our DFT code's match a calculation with all the electrons."}, "notes": ["A Bader charge is not an oxidation state: in a salt it's usually smaller, and in an alloy it also counts how the atoms share the space.", "Our own script averages the atoms' charges, and gives any maximum of the density on a bond between two like atoms of a non-metal or metalloid to those atoms.", "The values leave out spin–orbit coupling.", "The remaining notes are on the crystal's structure and ground state.", "The gap in r²SCAN+rVV10 is typically 20 to 30% too narrow, by our tests."], "values": {"mean_charges_e": {"Cs": 0.77, "Th": 2.25, "Se": -1.27}, "mean_basin_volumes_Å3": {"Cs": 39.2, "Th": 23.0, "Se": 40.8}}, "structure": {"cell": {"a": 7.92, "b": 13.638, "c": 8.729, "beta": 107.68}, "sites": [["Cs", "2a", 0, 0, 0], ["Cs", "2d", 0, 0.5, 0.5], ["Cs", "4g", 0, 0.3524, 0], ["Th", "4h", 0, 0.1682, 0.5], ["Se", "4i", 0.1788, 0, 0.6923], ["Se", "8j", 0.2365, 0.1947, 0.299]], "relaxed_in": "r²SCAN+rVV10", "starting_structure": "a calculated one from the Alexandria database"}, "ground_state": {"method": "r²SCAN+rVV10", "program": "our DFT code", "energy_above_hull_meV_per_atom": 0, "magnetic_order": "none"}, "run_times": {"this_property": ["Our DFT code, r²SCAN+rVV10 single point with Bader charges (12 atoms, 100 k-points): 23 s on 16 vCPUs (Intel Xeon)."]}}